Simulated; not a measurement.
{"formula": "SrZn(CO3)2", "space_group": "R-3", "property": "large polarons", "method": {"name": "r²SCAN, by Fröhlich's model and Feynman's solution of it, from the band masses, the Born charges and the vibrations at Γ", "program": "dft", "known_error": "In our tests on six simple semiconductors and halides, the electrons' coupling lay within 20% of the value that follows from measurements in five (listed by Devreese, arXiv:cond-mat/0004497) and was half of it in CuCl (whose measured phonon we took from memory), and holes, edges of d or f bands and compounds of Pb, Bi or Po weren't tested."}, "notes": ["Masses are in electron masses, at the polar phonons' energy from each band edge, and α is the Fröhlich coupling. The model leaves out short-range forces, which can trap a carrier whatever its α.", "Here k is in the reciprocal vectors of the cell that is given.", "The remaining notes are on the crystal's structure and ground state.", "The gap in r²SCAN is typically 20 to 30% too narrow, by our tests."], "caution": "Some of these results are doubtful; see the notes after them.", "values": {"electron_frohlich_coupling": 5.18, "electron_polaron_binding_meV": 236, "electron_polaron_mass_m_e": 4.3, "hole_frohlich_coupling": 9.3, "hole_polaron_binding_meV": null, "hole_polaron_mass_m_e": null, "mean_longitudinal_polar_phonon_meV": 43}, "structure": {"cell": {"a": 4.907, "c": 16.633}, "sites": [["Sr", "3a", 0, 0, 0], ["Zn", "3b", 0, 0, 0.5], ["C", "6c", 0, 0, 0.239], ["O", "18f", 0.0503, 0.2836, 0.241]], "relaxed_in": "r²SCAN", "starting_structure": "a calculated one, made by putting other elements into a structure from the Materials Project or the Crystallography Open Database and relaxing it with the learned potential PET-OMat"}, "ground_state": {"method": "r²SCAN", "program": "dft", "energy_above_hull_meV_per_atom": 23, "magnetic_order": "none"}, "notes_on_the_results": {"notes": ["ε∞ is 2.84 and ε₀ is 11.4, and 1/ε∞ − 1/ε₀, as a mean over directions, is 0.266. The longitudinal polar modes that screen most lie between 15 and 191 meV. One mean stands for them only roughly.", "Electrons, at the zone-boundary point k = (0, 0, 1.5): the conductivity mass is 0.93, and α uses ⟨√m⟩² = 0.98. Summed over the polar modes, α is 5.18, and with a mean phonon of 42 meV the length √(ħ/2mω) is 9.6 Å. The polaron is bound by 236 meV, and its mass is 4.3.", "Holes, at the zone-boundary point k = (0.5, 0, 0.5): the conductivity mass is 2.9, and α uses ⟨√m⟩² = 3.2. Summed over the polar modes, α is 9.30, and with a mean phonon of 42 meV the length √(ħ/2mω) is 5.3 Å. The polaron is bound by 511 meV, and its mass is 360. With the band's anisotropy, the coupling is taken to add to the polaron's mass as α = 10.24 would in a round band. By direction and band, the masses run from about 1.5 to 6.3 or more, so one mass stands for them only roughly. The polaron's binding and mass count as no value, since so strongly coupled a carrier may well trap itself and hop, which a large polaron's model doesn't describe."]}, "run_times": {"this_property": ["r²SCAN DFPT Γ-point phonons, permittivity and Born charges with their ground state (10 atoms, 81 k-points, further k-points of its own for the field's response): 16 s on 16 vCPUs (Intel Xeon).", "r²SCAN single point with band energies, 2 runs (10 atoms, 81 k-points): 13 s (bands at 77 k-points) and 23 s (bands at 189 k-points) on 4 vCPUs (Intel Xeon).", "Together these used 6.7 vCPU-minutes."]}}